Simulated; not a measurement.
{"formula": "SrNi5Ge3", "space_group": "Cmcm", "property": "orbital make-up of the electronic states", "method": {"name": "r²SCAN, with Löwdin's projections of the states", "program": "our DFT code", "known_error": "In our tests on 61 crystals, our DFT code and VASP agreed within 0.05 eV on a centre and 1 point on a share nine times in ten, but another choice of orbitals often changes a share by 10 to 60% of itself, and typically moves a centre by 0.1 eV, or by 0.3 for an early metal's d and 0.7 for a metal's p."}, "notes": ["Our DFT code projects the states on free atoms' orbitals, made orthogonal by Löwdin's method, and our own script averages over energy, so counts and shares are approximate.", "A shell's centre is the mean energy of the middle 80% of its filled states, over all its element's atoms, and its marks are the means around their 10% and 90% points. Its count includes its share of the bonds, so a formally empty shell has one too.", "Energies are from the Fermi level, and states are counted down to −12 eV, or −17 for Ge 4s and Ge 4p. A shell may have gaps between its marks, so its centre is a mean and needn't be a level. Weight in a distant band can pull a mark far out, and the centre too.", "Densities of states are of both spins, and are converged to about 5%, except beside narrow peaks and in dips. Those at the Fermi level are averaged over about 0.1 eV, so beside a steep edge they take in its tail.", "The rest of the states lies in shells that aren't named, such as most elements' outer s, or in no orbital, as between the atoms. Most metals' empty p shells aren't projected on, so their neighbours' counts and shares take in part of that weight.", "The empty d shell of Sr is projected on for the shares, and not for the counts.", "The d shell of Sr is wide enough to take in part of the neighbours' states, so its weight at the Fermi level can be too high."], "structure": {"cell": {"a": 3.762, "b": 12.085, "c": 11.847}, "sites": [["Sr", "4c", 0, 0.1674, 0.25], ["Ni", "4a", 0, 0, 0], ["Ni", "8f", 0, 0.1921, 0.5641], ["Ni", "8f", 0, 0.4485, 0.1431], ["Ge", "4c", 0, 0.8947, 0.25], ["Ge", "8f", 0, 0.38, 0.5406]], "relaxed_in": "r²SCAN", "starting_structure": "a calculated one from the Alexandria database"}, "values": {"filled_shells": {"Ni 3d": {"electrons_per_atom": 8.9, "centre_eV": -2.02, "lower_mark_eV": -3.7, "upper_mark_eV": -0.9}, "Ge 4s": {"electrons_per_atom": 1.5, "centre_eV": -9.31, "lower_mark_eV": -11.0, "upper_mark_eV": -4.7}, "Ge 4p": {"electrons_per_atom": 3.3, "centre_eV": -3.66, "lower_mark_eV": -5.9, "upper_mark_eV": -1.0}}, "states_at_the_fermi_level_per_eV_per_atom": 0.48, "mean_states_per_eV_per_atom_in_ranges_from_the_fermi_level": {"−1.5 to 0 eV": 1.3, "−0.3 to 0 eV": 0.51, "0 to 0.3 eV": 0.47, "0 to 1.5 eV": 0.42}, "shares_at_the_fermi_level_percent": {"Ni 3d": 61, "Ge 4p": 24, "Sr 4d": 7, "Ge 4s": 2, "the rest": 6}, "states_at_the_fermi_level_per_eV_per_atom_of_its_element": {"Sr 4d": 0.3, "Ni 3d": 0.52, "Ge 4s": 0.035, "Ge 4p": 0.34}}, "ground_state": {"method": "r²SCAN", "program": "our DFT code", "energy_above_hull_meV_per_atom": 0, "magnetic_order": "none"}, "notes_on_the_results": {"notes": ["Within 1.5 eV of the Fermi level the density of states, per eV and atom and averaged over about 0.1 eV, is highest (2.84) at −1.30 eV. It stays above half of that from −2.88 to −0.83 eV, which reaches beyond those 1.5 eV. Within 1.5 eV of the Fermi level it is lowest (0.32) at +1.25 eV."]}, "run_times": {"this_property": ["Our DFT code, r²SCAN single point with density of states, 2 runs (18 atoms, 300 k-points, 1,944-point k-mesh for the density of states): 1.7 to 1.8 min each on 16 vCPUs (AMD EPYC).", "Of these, the runs added for the analysis of the shells (methods run: r²SCAN) used 29 vCPU-minutes.", "Of these, the runs added for the analysis of the Fermi level (methods run: r²SCAN) used 28 vCPU-minutes.", "A calculation may also rest on runs that weren't added for it."]}}